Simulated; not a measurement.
{"formula": "CsTl2Bi", "space_group": "Pmmn", "property": "band gap", "method": {"name": "HSE06, without phonons or spin–orbit coupling, but for the values that name the coupling", "program": "dft", "known_error": "In our tests HSE06 closed several narrow gaps, of up to 0.3 eV, and an optical one of 0.75 eV. A zero can also be false where the real crystal has a lower symmetry."}, "values": {"band_gap_eV": 0.0, "band_gap_with_spin_orbit_eV": 0.0}, "structure": {"origin_choice": 2, "cell": {"a": 5.384, "b": 7.247, "c": 8.015}, "sites": [["Cs", "2a", 0.25, 0.25, 0.0743], ["Tl", "4e", 0.25, 0.5163, 0.6564], ["Bi", "2b", 0.25, 0.75, 0.3173]], "relaxed_in": "r²SCAN+rVV10", "starting_structure": "a calculated one from the Alexandria database"}, "ground_state": {"method": "r²SCAN+rVV10", "program": "dft", "energy_above_hull_meV_per_atom": 34, "band_gap_eV": 0.0, "band_gap_with_spin_orbit_eV": 0.0, "magnetic_order": "none"}, "notes_on_the_results": {"notes": ["The valence and conduction bands overlap, by at least 0.37 eV.", "When HSE06 is made self-consistent with spin–orbit coupling, any gap is still under 0.05 eV.", "The remaining notes are on the crystal's structure and ground state.", "The crystal lies 34 meV per atom above another structure of this formula, one built by analogy with a form of CsTl₂In, in space group P2_1/m."]}, "run_times": {"this_property": ["HSE06 single point with band energies (8 atoms, 54 k-points, bands at 10 k-points): 20 s on 16 vCPUs (Intel Xeon 6975P-C).", "HSE06+SOC single point with band energies (8 atoms, 54 k-points, bands at 2 k-points): 3.6 min on 32 vCPUs (Intel Xeon).", "Together these used 2.0 vCPU-hours."]}}